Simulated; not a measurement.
{"formula": "Sr2ClF3", "space_group": "P-3m1", "property": "effective masses", "method": {"name": "r²SCAN without spin–orbit coupling or phonons, as the bare bands' conductivity masses, averaged over each edge's carriers at 300 K", "program": "The DFT code and BoltzTraP2 26.3.1", "known_error": "We have no test on bands as narrow as its holes', whose masses depend strongly on the functional, and whose real carriers often hop as small polarons, while in our tests the electrons' masses of 12 semiconductors were 8% off HSE06's."}, "notes": ["A carrier's mass is the harmonic mean over directions.", "The distance to the next band is the least at one k-point, among the states within 0.1 eV of the edge.", "The remaining notes are on the crystal's structure and ground state.", "The gap of a halide in r²SCAN is typically 25 to 35% too narrow, by our tests."], "structure": {"cell": {"a": 4.173, "c": 6.952}, "sites": [["Sr", "2d", "1/3", "2/3", 0.3025], ["Cl", "1a", 0, 0, 0], ["F", "1b", 0, 0, 0.5], ["F", "2d", "1/3", "2/3", 0.6679]], "relaxed_in": "r²SCAN", "starting_structure": "a calculated one from the Open Quantum Materials Database"}, "values": {"electron_mass_mₑ": 0.51, "electron_masses_by_direction_mₑ": {"in the ab plane": 0.48, "along c": 0.57}, "electron_density_of_states_mass_mₑ": 0.5, "effective_density_of_conduction_states_at_300_K_per_cm3": 8.9e+18, "conduction_bottom_at": "Γ", "distance_to_the_next_conduction_band_eV": 1.77, "hole_mass_mₑ": 3.3, "hole_masses_by_direction_mₑ": {"in the ab plane": 5.7, "along c": 1.8}, "hole_density_of_states_mass_mₑ": 4.1, "effective_density_of_valence_states_at_300_K_per_cm3": 2.1e+20, "valence_top_at": "Γ", "distance_to_the_next_valence_band_eV": 0.0}, "ground_state": {"method": "r²SCAN", "program": "dft", "energy_above_hull_meV_per_atom": 63, "magnetic_order": "none"}, "run_times": {"this_property": ["r²SCAN single point with band energies, 5 runs (6 atoms, 144 k-points): from 8 s (bands at 137 k-points) to 18 s (bands at 320 k-points) on 4 vCPUs (Intel Xeon), summing to 62 s.", "BoltzTraP2, band interpolation and Boltzmann transport (6 atoms, 6 bands, 237 irreducible k-points): 8 s on 4 vCPUs (Intel Xeon).", "Together these used 4.7 vCPU-minutes."]}}